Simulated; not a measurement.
{"formula": "Hf2Zn3In", "space_group": "Fmmm", "property": "plasma frequency and Fermi velocity", "method": {"name": "r²SCAN", "program": "The DFT code and BoltzTraP2 26.3.1", "known_error": "In our tests on 28 metals, its plasma frequencies missed the measured ones by 13% in the median and were mostly too high, most of all in the magnets Fe and FeSn, at 1.7 and 2.6 times the measured."}, "notes": ["BoltzTraP2 interpolated the bands from 1152 irreducible k-points. The sums over the Fermi surface are at 300 K, without spin–orbit coupling. The plasma frequency is Drude's, unscreened. All electrons are taken to have one mean free path λ, which isn't calculated. Correlations that make electrons heavier are left out."], "structure": {"cell": {"a": 6.325, "b": 8.829, "c": 15.278}, "sites": [["Hf", "8f", 0.25, 0.25, 0.25], ["Hf", "8g", 0.2437, 0, 0], ["Zn", "8i", 0, 0, 0.1619], ["Zn", "16m", 0, 0.2426, 0.0806], ["In", "8i", 0, 0, 0.3343]], "relaxed_in": "r²SCAN", "starting_structure": "a calculated one from the Alexandria database"}, "values": {"plasma_frequency_eV": 3.5, "rms_fermi_velocity_1e5_m_per_s": 4.6, "resistivity_times_mean_free_path_1e-16_ohm_m2": 19.2, "lowest_plasma_frequency_eV": 3.37, "highest_plasma_frequency_eV": 3.73, "resistivity_times_mean_free_path_along_best_axis_1e-16_ohm_m2": 18.6, "resistivity_times_mean_free_path_along_worst_axis_1e-16_ohm_m2": 19.7}, "ground_state": {"method": "r²SCAN", "program": "dft", "energy_above_hull_meV_per_atom": 31, "magnetic_order": "none"}, "notes_on_the_results": {"notes": ["The plasma frequency is 3.73 eV along a, 3.40 along c and 3.37 along b, with a root mean square of 3.50. On their own k-mesh, these sums have 0.39 states per eV and atom at the Fermi level.", "The resistivity times λ is 18.6 × 10⁻¹⁶ Ω m² along a, 19.4 along c and 19.7 along b, with a harmonic mean of 19.2."]}, "run_times": {"this_property": ["r²SCAN single point with band energies, 7 runs (12 atoms, 245 k-points): from 9 s (bands at 70 k-points) to 57 s (bands at 1,152 k-points) on 16 vCPUs (AMD EPYC), summing to 3.3 min.", "BoltzTraP2, band interpolation and Boltzmann transport, 4 runs (12 atoms, 7 bands): from 3 s (70 irreducible k-points) to 8 s (1,152 irreducible k-points) on 4 vCPUs (AMD EPYC), summing to 21 s.", "Together these used 54 vCPU-minutes."]}}